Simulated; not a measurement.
{"series": "Capture at the (0/-1) level of Na_i in α-quartz SiO₂, alone and with a neighbouring defect", "what_changes": "the neighbour", "about": "These values are gathered from the members' own records, and the series may have further members that aren't given here. A pair of members is compared in the methods that have both. The methods disagree on it if two put it in opposite orders, each by more than any stated margin, and it's otherwise too close to tell if one is within that margin. Signs are counted likewise. A percentage is null where the mean size is within the margin. Agreement between methods doesn't show that they're right.", "quantities": [{"quantity": "the level above the valence band, in eV", "methods_and_checks": ["DFT, in supercells of 120 to 224 sites, with the screened hybrid HSE06, r²SCAN with 1/ε∞ of exact exchange (DD-r²SCAN), the middle-range hybrid HISS and plain r²SCAN. Each has its own band edges and its own curves, along the line between the two charges' minima. A small v is a vacancy. HSE06's levels passed their lab check, missing 55 measured ones, mostly in Si, Ge and GaN, by 0.13 eV on average (10% of the gap), while HISS's and r²SCAN's failed it. HSE06's differences within a host missed by 0.14 eV, nearly their own mean size, its only three in oxides were about 0.4 eV too shallow, and no gate oxide or silicon nitride was checked."], "members": [{"member": "C_O–Na_i", "note": "Its own record has further notes.", "HISS": 5.16, "r²SCAN": 3.54}, {"member": "C_Si–Na_i", "note": "Its own record has further notes. In C_Si–Na_i(0), C has left its site. In C_Si–Na_i(-1), C has left its site.", "DD-r²SCAN": 8.08, "HISS": 7.01, "r²SCAN": 5.22}, {"member": "Mg_Si–Na_i", "note": "Its own record has further notes.", "r²SCAN": 1.54}, {"member": "Zr_Si–Na_i", "note": "0 is never the stable charge. Its own record has further notes.", "DD-r²SCAN": 8.29, "HISS": 7.12, "r²SCAN": 5.29}, {"member": "Sn_Si–Na_i", "note": "Its own record has further notes.", "DD-r²SCAN": 6.88, "HISS": 5.78, "r²SCAN": 4.14}, {"member": "Hf_Si–Na_i", "note": "0 is never the stable charge. Its own record has further notes.", "DD-r²SCAN": 7.95, "HISS": 6.73, "r²SCAN": 5.01}]}, {"quantity": "the mean of the two charges' relaxation energies, in eV", "methods_and_checks": ["DFT, in supercells of 120 to 224 sites, with the screened hybrid HSE06, r²SCAN with 1/ε∞ of exact exchange (DD-r²SCAN), the middle-range hybrid HISS and plain r²SCAN. Each has its own band edges and its own curves, along the line between the two charges' minima. A small v is a vacancy. These missed their lab check: 20 in HSE06, mostly in GaN, were too large by 0.17 eV on average (53% of their mean), as an offset and not a factor, though changes within a host were good to 28%."], "members": [{"member": "C_O–Na_i", "note": "Its own record has further notes.", "HISS": 1.28, "r²SCAN": 1.19}, {"member": "C_Si–Na_i", "note": "Its own record has further notes. In C_Si–Na_i(0), C has left its site. In C_Si–Na_i(-1), C has left its site.", "DD-r²SCAN": 2.25, "HISS": 2.21, "r²SCAN": 2.04}, {"member": "Mg_Si–Na_i", "note": "Its own record has further notes.", "r²SCAN": 1.07}, {"member": "Zr_Si–Na_i", "note": "0 is never the stable charge. Its own record has further notes. r²SCAN's rests on an extended curve.", "DD-r²SCAN": 3.29, "HISS": 3.26, "r²SCAN": 2.83}, {"member": "Sn_Si–Na_i", "note": "Its own record has further notes.", "HISS": 2.03, "r²SCAN": 1.79}, {"member": "Hf_Si–Na_i", "note": "0 is never the stable charge. Its own record has further notes. r²SCAN's rests on an extended curve.", "DD-r²SCAN": 3.18, "HISS": 3.15, "r²SCAN": 2.8}]}, {"quantity": "the classical barrier to capturing an electron, in eV, where the level is in the gap and the curves give one under 2.5", "methods_and_checks": ["DFT, in supercells of 120 to 224 sites, with the screened hybrid HSE06, r²SCAN with 1/ε∞ of exact exchange (DD-r²SCAN), the middle-range hybrid HISS and plain r²SCAN. Each has its own band edges and its own curves, along the line between the two charges' minima. A small v is a vacancy. These missed their lab check: half of 16 in HSE06 were 0.12 to 2.3 eV where the measured activation energy is under 0.09, so a high one doesn't show that the real capture is slow."], "members": [{"member": "C_O–Na_i", "note": "Its own record has further notes."}, {"member": "C_Si–Na_i", "note": "Its own record has further notes. In C_Si–Na_i(0), C has left its site. In C_Si–Na_i(-1), C has left its site.", "DD-r²SCAN": 0.01, "HISS": 0.01, "r²SCAN": 0.06}, {"member": "Mg_Si–Na_i", "note": "Its own record has further notes."}, {"member": "Zr_Si–Na_i", "note": "0 is never the stable charge. Its own record has further notes. r²SCAN's rests on an extended curve."}, {"member": "Sn_Si–Na_i", "note": "Its own record has further notes."}, {"member": "Hf_Si–Na_i", "note": "0 is never the stable charge. Its own record has further notes. r²SCAN's rests on an extended curve.", "DD-r²SCAN": 0.04}]}, {"quantity": "the classical barrier to capturing a hole, in eV, where the level is in the gap and the curves give one under 2.5", "methods_and_checks": ["DFT, in supercells of 120 to 224 sites, with the screened hybrid HSE06, r²SCAN with 1/ε∞ of exact exchange (DD-r²SCAN), the middle-range hybrid HISS and plain r²SCAN. Each has its own band edges and its own curves, along the line between the two charges' minima. A small v is a vacancy. These missed their lab check: half of 16 in HSE06 were 0.12 to 2.3 eV where the measured activation energy is under 0.09, so a high one doesn't show that the real capture is slow."], "members": [{"member": "C_O–Na_i", "note": "Its own record has further notes. HSE06's and r²SCAN's rest on an extended curve."}, {"member": "C_Si–Na_i", "note": "Its own record has further notes. In C_Si–Na_i(0), C has left its site. In C_Si–Na_i(-1), C has left its site. HSE06's is over 2.5. r²SCAN's rests on an extended curve."}, {"member": "Mg_Si–Na_i", "note": "Its own record has further notes. HSE06's is not found, as the level stops moving. In HSE06 the carrier moves to other atoms on the way to the valence band, and the curves follow it."}, {"member": "Zr_Si–Na_i", "note": "0 is never the stable charge. Its own record has further notes. HSE06's is not found, as too few points count."}, {"member": "Sn_Si–Na_i", "note": "Its own record has further notes. HSE06's is over 2.5."}, {"member": "Hf_Si–Na_i", "note": "0 is never the stable charge. Its own record has further notes. HSE06's is not found, as too few points count."}]}]}